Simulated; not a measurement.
{"formula": "Ga2Sn2S5", "space_group": "Pna2_1", "property": "relaxed structure and ground state", "method": {"name": "PBE", "program": "VASP 6.6.1", "in_general": "The crystal is relaxed with density functional theory in VASP, a plane-wave PAW code, using PBE, a GGA functional, with spin. DFT starts from a learned potential's guess (PET-MAD or PET-OMat) where that lies near the starting structure, and from the starting structure too where the guess goes far. A few collinear magnetic orders are tried wherever a moment survives, and the relaxation keeps the starting symmetry unless such an order lowers it. All this is at 0 K, for perfectly ordered crystals, without zero-point energy, spin–orbit coupling, a Hubbard U or long-range dispersion forces. VASP gives the energies, forces and stresses, and our own optimiser moves the atoms and the cell, with the stress corrected for the finite cutoff."}, "values": {"volume_Å3_per_atom": 24.99, "density_g_per_cm3": 3.97, "formation_energy_eV_per_atom": -0.592, "band_gap_eV": 1.72, "least_direct_gap_eV": 1.81, "magnetic_order": "none"}, "structure": {"cell": {"a": 12.728, "b": 6.408, "c": 11.031}, "sites": [["Ga", "4a", 0.182, 0.1534, 0], ["Ga", "4a", 0.2318, 0.6475, 0.1657], ["Sn", "4a", 0.0181, 0.4502, 0.5245], ["Sn", "4a", 0.0383, 0.0428, 0.2997], ["S", "4a", 0.0073, 0.1413, 0.0593], ["S", "4a", 0.0617, 0.6433, 0.2427], ["S", "4a", 0.1724, 0.9796, 0.8149], ["S", "4a", 0.2117, 0.4893, 0.6414], ["S", "4a", 0.2265, 0.4952, 0.9785]], "relaxed_in": "PBE", "starting_structure": "a measured one from the Crystallography Open Database", "before_relaxation": {"space_group": "Pna2_1", "cell": {"a": 12.41, "b": 6.22, "c": 10.88}, "sites": [["Ga", "4a", 0.1804, 0.145, 0], ["Ga", "4a", 0.2321, 0.6374, 0.1695], ["Sn", "4a", 0.0212, 0.4455, 0.527], ["Sn", "4a", 0.0452, 0.0508, 0.3004], ["S", "4a", 0.0031, 0.138, 0.0578], ["S", "4a", 0.0595, 0.6377, 0.246], ["S", "4a", 0.1711, 0.964, 0.8156], ["S", "4a", 0.2142, 0.4879, 0.6471], ["S", "4a", 0.2271, 0.4934, 0.9778]]}}, "measured": ["Measured at an unlisted temperature: a = 12.410 Å, b = 6.220 Å and c = 10.880 Å (Acta Crystallographica C 39, 814, 1983; COD 2020143). The relaxed volume is 7.1% larger. In the measured cell, the relaxed fractional coordinates put every atom within 0.10 Å of its measured place."], "notes_on_the_results": {"notes": ["Relaxed Ga₂Sn₂S₅: space group Pna2_1, 36 atoms in the primitive cell, 24.99 Å³ per atom, 3.97 g/cm³", "Neighbours: Ga1 and Ga2 have 4 S at 2.27 to 2.33 Å [GaS₄ tetrahedron, angles 100 to 117°]. Sn1 and Sn2 have 4 S (3 at 2.65 to 2.79 and 1 at 3.15 to 3.17 Å) [SnS₄, all to one side, with angles of 75 to 159°; more S from 3.39 Å]. S1 has 1 Ga at 2.32 Å and 3 Sn (1 at 2.66, 1 at 2.75 and 1 at 3.15 Å). S2 has 1 Ga at 2.33 Å and 2 Sn at 2.65 and 2.68 Å. S3 and S4 have 2 Ga at 2.31 to 2.33 Å (109 to 112° apart) and 1 Sn at 2.69 to 2.79 Å. S5 has 2 Ga at 2.27 and 2.28 Å (109° apart) and 1 Sn at 3.17 Å. The shortest Ga–Sn distance is 3.60 Å, Sn–Sn 3.61 Å and Ga–Ga 3.71 Å.", "Formation energy: −0.592 eV per atom, from α-Ga (space group Cmce), grey Sn (space group Fd-3m) and orthorhombic S₈ (space group Fddd).", "Magnetism: no moments survive from a start with parallel spins.", "Band gap (PBE): 1.72 eV, indirect, from Γ to a point near k = (0.39, 0.33, 0). The least direct gap is 1.81 eV, at a point near k = (0, 0.28, 0). Here k is in the reciprocal axes of the conventional cell."]}, "run_times": {"this_calculation": ["The learned potential PET-MAD, first guess at the structure, which DFT may not use (36 atoms): 17 s on 4 vCPUs (AMD EPYC).", "VASP, PBE single point, 2 runs (36 atoms): 3.9 min (8 k-points, spin-polarised, light settings) and 4.2 min (24 k-points) on 32 vCPUs (AMD EPYC).", "The learned potential PET-OMat, finite-difference Hessian to precondition DFT's relaxation (36 atoms): 14 s on 4 vCPUs (AMD EPYC).", "VASP, PBE relaxation (36 atoms, 8 k-points, 4 steps): 6.8 min on 32 vCPUs (AMD EPYC).", "VASP, PBE single point with band energies (36 atoms, 12 k-points, bands at 107 k-points): 38 min on 32 vCPUs (AMD EPYC).", "Together these used 28 vCPU-hours."]}}